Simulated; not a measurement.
{"material": "amorphous SiO₂/largely crystalline HfO₂ with an oxide layer of 75% Gd and 25% Ba", "family": "dipole layers between amorphous silica and largely crystalline hafnia", "design": {"dopant": "Ba", "codopant": "Gd", "share": 75}, "added_cations_1e14_per_cm2": {"Ba": 1.81, "Gd": 5.44}, "method": "Learned potentials made this structure. NEP89 quenched the two films, and PET-MAD relaxed them, and then, with every mass set to 25 u, melted the middle of the stack at 5000 K, held it at 3200 K for 4.5 ps, cooled it to 1400 K in 9 ps and then to 100 K, and relaxed it. r²SCAN in VASP at 420 eV (PAW, Γ point, dipole correction) then relaxed it for up to 12 steps, towards 0.12 eV/Å. Atoms tagged 0 stayed where the potentials put them, and those tagged 2 moved as one body. A threshold shift is the vacuum step of a blank, which is the same stack with a layer of HfO₂, less this stack's. The learned potential is poor for open 4f shells, so it melted Y in place of Gd, and only the DFT relaxation tells the two apart. There Gd is trivalent, with its 4f electrons held in the core, so their levels are left out of the gap. Our DFT code has no PAW file of Eu, Gd or Yb with 4f in the core, so VASP calculated these cells. The undoped ones are our DFT code's.", "check_against_measurements": "This method missed its check: for six elements, differences between mean shifts were 0.32 V off, where 0.25 was allowed and predicting no change gives 0.44. That supports a large change's direction, and not its size. The other quantities are unchecked. No measured shift was compared for Ba. Measured with Gd alone, in other stacks: about −0.35 V from a cap of unknown dose, though +0.11 V without the gate's silicon overlayer (Caraveo-Frescas et al., Applied Physics Letters, 2012).", "limits": "There is no silicon channel, gate metal or fixed charge, and the layer was put at the interface by hand. The potentials have no explicit long-range electrostatics. PET-MAD's energies favour large dipoles more than r²SCAN's do, so it probably exaggerates differences between layers. The slab's free faces can set its gap. The melt's height is fixed by an assumed volume for each oxide, which the added thickness mostly repeats.", "note": "This is one small glass. Its step scatters from glass to glass by 0.6 to 1.2 V, depending on the layer, so only the mean of many is a prediction. A state's shares are of its weight inside VASP's PAW spheres, and another division would give other shares.", "zero_of_the_shifts": "The blank only adds HfO₂ to HfO₂, which should shift nothing, yet its vacuum step lies 0.26 ± 0.05 V from that of the stack with no layer, for an unknown cause. So the zero of these shifts is unsure by about that much, and those from the blank were mostly more negative than the measured ones.", "threshold_shift_of_all_cells_V": {"mean": -0.857, "standard_error": 0.074, "cells": 128, "mean_from_the_stack_with_no_layer": -0.592}, "r2SCAN": {"vacuum_step_hafnia_less_silica_eV": -0.218, "slab_gap_eV": 3.899, "highest_filled_state_shares": {"O": 0.94, "Si": 0.0, "Hf": 0.06, "Gd": 0.0, "Ba": 0.0}, "lowest_empty_state_shares": {"O": 0.25, "Si": 0.06, "Hf": 0.18, "Gd": 0.5, "Ba": 0.01}, "threshold_shift_V": -0.53, "largest_force_left_eV_per_angstrom": 0.414, "dopants": {"Ba": {"effective_coordination_number": 7.33, "oxygen_bond_angstrom": 2.783, "share_of_its_oxygens_on_Si": 0.44, "share_of_its_oxygens_on_Hf": 0.72}, "Gd": {"effective_coordination_number": 5.12, "oxygen_bond_angstrom": 2.296, "share_of_its_oxygens_on_Si": 0.56, "share_of_its_oxygens_on_Hf": 0.74}}, "Si_O_Si_bridges": 35, "oxygens_on_one_Si": 26, "O_O_bonds": 0}, "structure_from_the_learned_potentials": {"cell_angstrom": [10.5, 10.5, 29.0], "elements": "O Si Si O Si Si O O O O O O O O Si Si O Si O O Si O Si O O O O O O O O O Si Si Si Si O Si O O O O O O O O O Si Si Si O O Si O Si Si Si O O Si O Si O O O O O O O O Si O O O O Hf O Hf Hf O O Hf O O Hf O O O O O O O O O Hf O O O O Hf Hf O Hf Hf Hf O O Hf O Hf O O Hf Hf Hf O Hf O Hf Hf O Hf O O O O O O O O O O O O Hf O O Hf O O Hf Hf O O O Gd O Ba O Gd Gd Ba O Gd Gd O O O O O O O Gd", "tags": "0011110101001001111010101000011110000011100111111000010001011110000010012121122121112112222211121212122112222122222112121111111221211112222112121111111111111111111", "positions_angstrom": [[3.792, 8.636, 7.488], [7.759, 6.128, 5.755], [9.85, 1.333, 9.354], [6.072, 0.311, 10.001], [0.258, 8.715, 8.897], [9.681, 3.73, 13.901], [2.529, 9.743, 5.559], [3.866, 5.22, 9.64], [0.84, 8.974, 7.362], [9.741, 7.398, 8.778], [9.82, 1.981, 7.89], [0.315, 0.647, 5.87], [1.212, 8.321, 10.139], [5.934, 2.507, 5.464], [5.158, 8.145, 8.229], [3.416, 9.939, 17.072], [2.532, 3.965, 11.526], [3.245, 0.988, 8.861], [1.81, 1.673, 12.454], [5.305, 6.587, 7.847], [1.774, 3.63, 16.572], [7.894, 6.068, 7.366], [4.575, 9.98, 13.646], [7.062, 10.428, 5.419], [6.293, 2.921, 9.721], [6.581, 5.103, 5.307], [7.075, 1.338, 7.617], [5.059, 8.904, 5.181], [7.426, 7.683, 5.346], [5.172, 8.343, 9.82], [4.753, 9.679, 12.046], [8.646, 1.533, 10.372], [6.929, 1.232, 17.304], [0.003, 4.905, 5.894], [1.467, 10.311, 6.644], [2.9, 5.617, 5.688], [6.392, 8.9, 7.486], [5.436, 4.038, 5.772], [2.946, 6.244, 12.076], [4.899, 1.04, 14.03], [0.518, 2.184, 10.352], [0.161, 3.307, 5.74], [8.515, 2.015, 5.568], [5.307, 4.934, 11.77], [0.332, 4.764, 13.317], [8.928, 4.903, 17.99], [3.002, 2.214, 9.871], [2.014, 2.456, 11.092], [6.096, 1.565, 8.914], [7.073, 1.446, 5.998], [10.377, 5.223, 7.493], [4.625, 1.343, 8.196], [3.629, 8.592, 5.852], [8.772, 5.095, 9.686], [6.535, 8.962, 5.848], [9.963, 1.967, 6.27], [4.356, 5.309, 8.112], [1.558, 5.085, 15.831], [9.2, 5.596, 5.173], [3.795, 5.108, 11.251], [3.425, 10.227, 9.875], [4.902, 9.814, 10.474], [10.166, 10.222, 9.299], [1.372, 5.433, 5.22], [4.016, 4.548, 5.101], [2.956, 5.472, 7.313], [5.168, 4.098, 7.387], [2.117, 0.875, 7.717], [0.338, 10.188, 13.161], [3.246, 7.139, 5.28], [9.157, 5.873, 8.346], [2.268, 2.802, 15.186], [4.298, 7.353, 23.899], [0.808, 8.975, 20.24], [0.801, 10.167, 23.854], [5.895, 9.613, 19.568], [6.655, 6.408, 15.917], [0.8, 3.547, 22.364], [4.301, 8.799, 22.377], [7.68, 6.025, 13.018], [6.052, 4.962, 21.883], [9.209, 6.671, 14.067], [4.381, 3.498, 20.208], [2.548, 6.758, 18.75], [4.3, 3.546, 22.366], [6.344, 8.383, 18.148], [0.699, 3.722, 20.084], [6.052, 10.212, 21.893], [0.8, 4.913, 23.839], [7.798, 10.166, 23.854], [7.802, 4.914, 23.839], [2.55, 4.961, 21.883], [4.391, 8.504, 20.333], [7.805, 3.463, 20.154], [2.595, 8.609, 19.451], [7.798, 2.109, 23.895], [3.162, 0.682, 16.084], [7.798, 7.354, 23.898], [6.643, 0.942, 18.952], [6.049, 6.209, 23.469], [6.425, 8.461, 16.112], [4.298, 2.107, 23.897], [0.8, 8.801, 22.38], [9.695, 3.171, 18.843], [4.505, 2.467, 15.327], [2.551, 2.432, 22.082], [9.55, 7.686, 22.088], [7.8, 8.8, 22.378], [9.549, 10.213, 21.898], [6.062, 3.047, 19.296], [6.049, 7.686, 22.086], [2.549, 10.213, 21.895], [9.549, 6.208, 23.469], [9.548, 0.965, 23.478], [2.55, 6.208, 23.469], [3.518, 6.393, 14.66], [7.461, 4.569, 16.636], [0.8, 2.109, 23.894], [9.559, 9.893, 19.739], [6.049, 0.962, 23.476], [8.404, 8.245, 15.156], [9.934, 9.035, 16.246], [10.311, 2.275, 14.231], [2.013, 9.134, 17.508], [3.059, 3.796, 17.522], [7.274, 10.408, 16.484], [7.772, 9.041, 20.28], [9.549, 2.434, 22.084], [4.304, 10.165, 23.851], [5.602, 8.944, 14.328], [4.301, 4.912, 23.84], [0.357, 0.188, 15.866], [9.489, 8.76, 18.108], [7.918, 2.538, 17.348], [1.556, 0.846, 14.525], [9.551, 4.961, 21.882], [6.048, 2.433, 22.083], [7.799, 3.548, 22.365], [2.55, 7.687, 22.087], [0.485, 3.073, 17.302], [2.393, 4.927, 13.933], [2.55, 0.964, 23.477], [4.258, 8.675, 16.471], [0.8, 7.353, 23.898], [4.056, 3.922, 13.892], [1.575, 8.656, 12.33], [6.172, 4.641, 18.197], [0.563, 5.756, 10.759], [5.466, 1.925, 17.057], [2.457, 7.09, 16.439], [7.335, 4.156, 11.079], [7.752, 6.298, 19.771], [0.487, 7.561, 15.51], [5.632, 5.592, 14.027], [2.609, 4.62, 19.555], [3.971, 10.203, 18.592], [2.929, 9.77, 13.829], [8.984, 4.683, 15.037], [8.693, 3.309, 12.642], [6.148, 3.76, 15.249], [10.42, 7.344, 12.678], [9.658, 1.183, 19.126], [9.829, 1.347, 12.247]]}, "structure_after_r2SCAN": {"cell_angstrom": [10.5, 10.5, 29.0], "elements": "O Si Si O Si Si O O O O O O O O Si Si O Si O O Si O Si O O O O O O O O O Si Si Si Si O Si O O O O O O O O O Si Si Si O O Si O Si Si Si O O Si O Si O O O O O O O O Si O O O O Hf O Hf Hf O O Hf O O Hf O O O O O O O O O Hf O O O O Hf Hf O Hf Hf Hf O O Hf O Hf O O Hf Hf Hf O Hf O Hf Hf O Hf O O O O O O O O O O O O Hf O O Hf O O Hf Hf O O O Gd O Ba O Gd Gd Ba O Gd Gd O O O O O O O Gd", "tags": "0011110101001001111010101000011110000011100111111000010001011110000010012121122121112112222211121212122112222122222112121111111221211112222112121111111111111111111", "positions_angstrom": [[3.792, 8.636, 7.488], [7.759, 6.128, 5.755], [9.855, 1.344, 9.365], [6.07, 0.288, 9.992], [0.274, 8.697, 8.908], [9.833, 3.423, 13.868], [2.529, 9.743, 5.559], [3.859, 5.131, 9.636], [0.84, 8.974, 7.362], [9.728, 7.405, 8.766], [9.82, 1.981, 7.89], [0.315, 0.647, 5.87], [1.263, 8.245, 10.098], [5.934, 2.507, 5.464], [5.158, 8.145, 8.229], [3.692, 9.725, 17.123], [2.647, 3.755, 11.64], [3.252, 0.966, 8.851], [1.848, 1.323, 12.358], [5.305, 6.587, 7.847], [2.035, 3.272, 16.392], [7.894, 6.068, 7.366], [4.685, 9.742, 13.689], [7.062, 10.428, 5.419], [6.279, 2.909, 9.698], [6.581, 5.103, 5.307], [7.075, 1.338, 7.617], [5.059, 8.904, 5.181], [7.426, 7.683, 5.346], [5.177, 8.328, 9.817], [4.747, 9.617, 12.046], [8.616, 1.548, 10.336], [7.329, 0.775, 17.18], [0.003, 4.905, 5.894], [1.467, 10.311, 6.644], [2.9, 5.617, 5.688], [6.392, 8.9, 7.486], [5.436, 4.038, 5.772], [2.971, 6.073, 12.02], [5.022, 0.766, 14.143], [0.508, 2.16, 10.382], [0.161, 3.307, 5.74], [8.515, 2.015, 5.568], [5.352, 4.743, 11.779], [0.477, 4.463, 13.28], [9.194, 4.427, 17.946], [2.957, 2.195, 9.833], [2.024, 2.293, 11.12], [6.095, 1.553, 8.914], [7.073, 1.446, 5.998], [10.377, 5.223, 7.493], [4.625, 1.343, 8.196], [3.629, 8.592, 5.852], [8.853, 5.037, 9.666], [6.535, 8.962, 5.848], [9.963, 1.967, 6.27], [4.356, 5.309, 8.112], [1.777, 4.783, 15.797], [9.2, 5.596, 5.173], [3.865, 4.942, 11.242], [3.438, 10.208, 9.862], [4.905, 9.795, 10.486], [10.208, 10.22, 9.352], [1.372, 5.433, 5.22], [4.016, 4.548, 5.101], [2.956, 5.472, 7.313], [5.168, 4.098, 7.387], [2.117, 0.875, 7.717], [0.429, 9.864, 13.252], [3.246, 7.139, 5.28], [9.157, 5.873, 8.346], [2.328, 2.481, 14.974], [4.603, 6.734, 23.713], [1.056, 8.374, 20.087], [1.106, 9.549, 23.668], [6.212, 9.155, 19.476], [6.871, 6.054, 15.922], [1.105, 2.929, 22.178], [4.606, 8.18, 22.191], [7.842, 5.658, 12.927], [6.357, 4.344, 21.697], [9.387, 6.347, 13.942], [4.634, 2.901, 20.017], [2.802, 6.336, 18.584], [4.604, 2.928, 22.181], [6.629, 8.041, 17.964], [1.002, 3.142, 19.999], [6.357, 9.594, 21.707], [1.104, 4.294, 23.654], [8.102, 9.548, 23.668], [8.107, 4.295, 23.654], [2.855, 4.342, 21.698], [4.732, 7.943, 20.158], [8.112, 2.882, 20.002], [2.898, 8.153, 19.383], [8.102, 1.49, 23.709], [3.329, 0.495, 16.194], [8.102, 6.735, 23.712], [7.063, 0.416, 18.81], [6.354, 5.59, 23.284], [6.601, 8.091, 15.981], [4.603, 1.488, 23.712], [1.105, 8.182, 22.194], [9.955, 2.668, 18.788], [4.664, 2.217, 15.476], [2.855, 1.814, 21.896], [9.855, 7.068, 21.902], [8.105, 8.181, 22.192], [9.853, 9.594, 21.712], [6.348, 2.486, 19.157], [6.354, 7.067, 21.901], [2.854, 9.595, 21.709], [9.854, 5.589, 23.284], [9.853, 0.347, 23.293], [2.854, 5.59, 23.284], [3.629, 6.171, 14.539], [7.718, 4.187, 16.588], [1.105, 1.49, 23.708], [9.858, 9.36, 19.565], [6.354, 0.343, 23.29], [8.472, 7.893, 14.886], [9.893, 8.843, 16.023], [10.401, 1.939, 14.206], [2.323, 8.869, 17.564], [3.521, 3.271, 17.088], [7.767, 9.981, 16.305], [8.094, 8.471, 20.111], [9.854, 1.815, 21.898], [4.609, 9.546, 23.665], [5.762, 8.642, 14.194], [4.606, 4.294, 23.654], [0.565, -0.112, 15.919], [9.754, 8.348, 17.866], [8.274, 2.109, 17.206], [1.683, 0.543, 14.528], [9.855, 4.342, 21.696], [6.353, 1.815, 21.897], [8.103, 2.93, 22.179], [2.855, 7.068, 21.901], [0.898, 2.766, 17.357], [2.543, 4.649, 13.871], [2.854, 0.345, 23.291], [4.514, 8.51, 16.385], [1.105, 6.735, 23.712], [4.21, 3.66, 14.001], [1.716, 8.362, 12.339], [6.44, 4.135, 18.153], [0.732, 5.557, 10.569], [5.836, 1.451, 17.013], [2.536, 6.923, 16.305], [7.494, 4.013, 11.09], [7.983, 5.738, 19.727], [0.537, 7.359, 15.316], [5.788, 5.278, 14.052], [2.867, 4.093, 19.348], [4.333, 9.881, 18.629], [3.05, 9.483, 13.928], [9.163, 4.39, 15.004], [8.816, 3.014, 12.646], [6.357, 3.407, 15.271], [10.524, 7.024, 12.512], [9.957, 0.678, 18.997], [9.831, 0.983, 12.253]]}, "run_times": ["melt and quench of 2 cells with the learned potential PET-MAD, 64 runs (163 atoms): 2,073 to 5,103 s each on 4 vCPUs (AMD EPYC, Intel Xeon).", "r²SCAN relaxation in VASP, 128 runs (163 atoms): 1,079 to 4,768 s each on 16 vCPUs (AMD EPYC, Intel Xeon).", "HSE06 single point in VASP, 4 runs (163 atoms): 1,829 to 2,457 s each on 16 vCPUs (AMD EPYC, Intel Xeon)."]}